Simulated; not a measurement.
{"formula": "C14H10N2O9Re2", "space_group": "P-1", "property": "relaxed structure and formation energy", "method": {"name": "r²SCAN+rVV10", "program": "dft", "known_error": "On molecular and organic crystals with hydrogen in our tests, none with a Hubbard U, it put 14 formation energies 0.1 eV per atom below their measured enthalpies, and made volumes 5% too small, on average. Its competing phases and elements may have used any of our builds. Put on one zero, their energies agreed within 0.13 meV per atom in nine of ten, but about one magnetic run in fifty ended in another state."}, "notes": ["The values with spin–orbit coupling rest on a further run, with no atom moved. All the others leave it out.", "The hull is built from a list of measured and predicted phases of these elements, in the same method. Most of those were relaxed by a learned potential and then loosely by DFT, which in a few left the potential's cell as it was.", "In our tests the cohesive energies of 22 transition metals missed by 0.4 eV per atom on average, and a compound carries its elements' errors in proportion.", "The formation energy leaves out zero-point energy, which matters with so much hydrogen, and in our tests those of compounds rich in N–H bonds lay 0.06 to 0.19 eV per atom below their measured enthalpies.", "The cohesive energy is relative to free atoms, and not to free molecules.", "An organic compound can lie far above the hull and still keep, since its bonds change only over high barriers.", "The groups are judged by their atoms' distances, and leave out bonds to metals.", "A label such as N1 counts that element's sites, in the structure's order.", "The formation energy is relative to N₂ molecules, H₂ molecules, hcp Re, graphite and O₂ molecules.", "Our list of phases has no other structure of this formula, so none was compared.", "In a crystal of molecules, the gap in r²SCAN+rVV10 was typically 35 to 45% narrower than by G₀W₀ in our tests."], "values": {"formation_energy_eV_per_atom": -0.459, "energy_above_hull_meV_per_atom": 272, "cohesive_energy_eV_per_atom": 5.39, "band_gap_eV": 3.05, "gap_is_direct": false, "least_direct_gap_eV": 3.07, "density_g_per_cm3": 2.72, "volume_Å3_per_atom": 11.93, "magnetic_order": "none", "formation_energy_with_spin_orbit_eV_per_atom": -0.454, "band_gap_with_spin_orbit_eV": 3.02, "least_direct_gap_with_spin_orbit_eV": 3.04, "covalent_groups_of_non_metals_per_formula_unit": {"C5H10N2": 1, "CO": 9}, "dimensions_of_bonding": 0, "is_polar": false, "nearest_neighbours_Å": {"N–H": 1.01, "H–C": 1.09, "C–O": 1.14, "N–C": 1.34, "Re–C": 1.91}, "neighbours": {"N1": "1 H at 1.01 Å and 2 C at 1.35 and 1.46 Å (C–N–C 113°)", "N2": "3 C (1 at 1.34, 1 at 1.45 and 1 at 1.47 Å)", "H1, H3, H4, H5, H6, H7, H8, H9 and H10": "1 C at 1.09 to 1.10 Å", "H2": "1 N at 1.01 Å, facing 1 O at 2.41 Å (N–H···O 126°)", "Re1": "5 C at 1.91 to 2.19 Å and 1 Re at 3.11 Å [ReC₅ square pyramid]", "Re2": "5 C (1 at 1.93, 3 at 1.98 and 1 at 1.99 Å) and 1 Re at 3.11 Å [ReC₅ square pyramid]", "C1, C2 and C8": "2 H at 1.09 to 1.10 Å (108 to 109° apart), 1 N at 1.45 to 1.47 Å and 1 C at 1.52 Å (N–C–C 101 to 112°)", "C3, C4, C7, C9, C10, C11, C12, C13 and C14": "1 O at 1.14 to 1.16 Å and 1 Re at 1.91 to 1.99 Å (O–C–Re 176 to 179°)", "C5": "2 N at 1.34 and 1.35 Å (107° apart) and 1 Re at 2.19 Å", "C6": "3 H at 1.09 Å and 1 C at 1.52 Å", "O1, O2, O3, O4, O5, O6, O7, O8 and O9": "1 C at 1.14 to 1.16 Å"}, "lowest_mixture_of_other_formulas": [{"formula": "(NH4)4(CO3)(HCO3)2·H2O", "space_group": "Fmm2", "share_of_atoms": 0.5, "formation_energy_eV_per_atom": -0.915, "structure_is_from": "the Materials Project"}, {"formula": "C", "share_of_atoms": 0.338}, {"formula": "ReO2", "space_group": "Pbcn", "share_of_atoms": 0.162, "formation_energy_eV_per_atom": -1.69, "structure_is_from": "the Materials Project"}], "energy_above_that_mixture_meV_per_atom": 272}, "structure": {"cell": {"a": 8.879, "b": 9.075, "c": 11.866, "alpha": 111.13, "beta": 91.22, "gamma": 96.99}, "sites": [["N", "2i", 0.0001, 0.4991, 0.2879], ["N", "2i", 0.1413, 0.7169, 0.8281], ["H", "2i", 0.0155, 0.1243, 0.1728], ["H", "2i", 0.0536, 0.61, 0.3052], ["H", "2i", 0.085, 0.8065, 0.6947], ["H", "2i", 0.1361, 0.3926, 0.3773], ["H", "2i", 0.1644, 0.0479, 0.9568], ["H", "2i", 0.1835, 0.37, 0.2278], ["H", "2i", 0.1443, 0.938, 0.0545], ["H", "2i", 0.3206, 0.0492, 0.0514], ["H", "2i", 0.3452, 0.8652, 0.8391], ["H", "2i", 0.3324, 0.7678, 0.9441], ["Re", "2i", 0.2686, 0.4038, 0.8345], ["Re", "2i", 0.3297, 0.2383, 0.5635], ["C", "2i", 0.0295, 0.773, 0.765], ["C", "2i", 0.0899, 0.3737, 0.2866], ["C", "2i", 0.0906, 0.2364, 0.7962], ["C", "2i", 0.1063, 0.197, 0.5318], ["C", "2i", 0.1255, 0.5575, 0.7889], ["C", "2i", 0.2207, 0.9748, 0.9957], ["C", "2i", 0.2293, 0.5081, 1], ["C", "2i", 0.2699, 0.8295, 0.8996], ["C", "2i", 0.3189, 0.0457, 0.6064], ["C", "2i", 0.3329, 0.4622, 0.5761], ["C", "2i", 0.3566, 0.1461, 0.3922], ["C", "2i", 0.3976, 0.263, 0.869], ["C", "2i", 0.4537, 0.5479, 0.8329], ["C", "2i", 0.4482, 0.7204, 0.3885], ["O", "2i", 0.0104, 0.8649, 0.2302], ["O", "2i", 0.0233, 0.8308, 0.4877], ["O", "2i", 0.2044, 0.5717, 0.0999], ["O", "2i", 0.3133, 0.9397, 0.6378], ["O", "2i", 0.3343, 0.5932, 0.5865], ["O", "2i", 0.3207, 0.6996, 0.3613], ["O", "2i", 0.3671, 0.094, 0.2894], ["O", "2i", 0.4373, 0.3726, 0.1718], ["O", "2i", 0.4745, 0.1813, 0.8901]], "relaxed_in": "r²SCAN+rVV10", "before_relaxation": {"source": "a measured one from the Crystallography Open Database", "space_group": "P-1", "cell": {"a": 9.046, "b": 9.318, "c": 12.215, "alpha": 111.51, "beta": 91.29, "gamma": 96.57}, "sites": [["N", "2i", 0.0006, 0.4912, 0.2767], ["N", "2i", 0.1443, 0.7152, 0.8251], ["H", "2i", 0.0119, 0.1425, 0.1691], ["H", "2i", 0.0304, 0.5885, 0.3147], ["H", "2i", 0.0681, 0.8077, 0.7113], ["H", "2i", 0.1197, 0.3857, 0.3598], ["H", "2i", 0.1642, 0.0157, 0.9674], ["H", "2i", 0.1706, 0.3625, 0.2319], ["H", "2i", 0.1736, 0.9193, 0.0484], ["H", "2i", 0.3147, 0.0269, 0.038], ["H", "2i", 0.3266, 0.8682, 0.8435], ["H", "2i", 0.3369, 0.7722, 0.9245], ["Re", "2i", 0.2697, 0.4093, 0.8303], ["Re", "2i", 0.324, 0.2423, 0.5695], ["C", "2i", 0.0292, 0.7729, 0.772], ["C", "2i", 0.0856, 0.3695, 0.2797], ["C", "2i", 0.0959, 0.2481, 0.8016], ["C", "2i", 0.1052, 0.2049, 0.5393], ["C", "2i", 0.1281, 0.5607, 0.7901], ["C", "2i", 0.227, 0.9589, 0.9962], ["C", "2i", 0.2354, 0.5111, 0.993], ["C", "2i", 0.2711, 0.8268, 0.8947], ["C", "2i", 0.3132, 0.0507, 0.6067], ["C", "2i", 0.3288, 0.4576, 0.5736], ["C", "2i", 0.3516, 0.1479, 0.4037], ["C", "2i", 0.3968, 0.2702, 0.8632], ["C", "2i", 0.4528, 0.5473, 0.8296], ["C", "2i", 0.458, 0.7179, 0.3829], ["O", "2i", 0.0019, 0.8482, 0.2165], ["O", "2i", 0.0202, 0.8197, 0.4789], ["O", "2i", 0.214, 0.5716, 0.0909], ["O", "2i", 0.3054, 0.9453, 0.6316], ["O", "2i", 0.3306, 0.5808, 0.5773], ["O", "2i", 0.3343, 0.6981, 0.3569], ["O", "2i", 0.3646, 0.0926, 0.3038], ["O", "2i", 0.4392, 0.3782, 0.1728], ["O", "2i", 0.4691, 0.1913, 0.8856]]}}, "measured": ["Measured at 295 K: a = 9.046 Å, b = 9.318 Å, c = 12.215 Å, α = 111.51°, β = 91.29° and γ = 96.57° (Chen et al., Dalton transactions, 2012; COD 7018205). The relaxed volume is 7.0% smaller. In the measured cell, the relaxed fractional coordinates put every atom but H within 0.19 Å of its measured place, and every H within 0.37 Å. A measured place of H is often rough, above all where it was found with X-rays, which hardly see H and put it too near the atom that it is bonded to."], "notes_on_the_results": {"notes": ["DFT reaches this structure both by itself and after a learned potential has taken the relaxation's first steps. No distortion of lower symmetry was looked for, except any that an order of spins or orbitals brings, so the crystal may be unstable against one.", "Its volume ends 7% smaller than in the measured structure from which it began. The calculation leaves out thermal and zero-point expansion.", "The strongest bonds, judged by their lengths, form separate Re₂C₁₄O₉N₂H₁₀ groups, and the shortest contact between those is H–H at 2.23 Å. Between atoms other than H it is O–O at 2.95 Å.", "No moments survive from a start with parallel spins.", "The band gap is indirect, from the zone-boundary point k = (0.5, 0, −0.5) to Γ. The least direct gap lies at Γ. Here k is in the reciprocal axes of the conventional cell."]}, "run_times": {"relaxation_and_ground_state": ["The learned potential PET-MAD, first guess at the structure, which DFT may not use (74 atoms): 48 s on 4 vCPUs (Intel Xeon).", "r²SCAN+rVV10 single point, 3 runs (74 atoms, 12 k-points): from 12 s to 25 s (spin-polarised) on 16 vCPUs (Intel Xeon), summing to 60 s.", "r²SCAN+rVV10 relaxation, 3 runs (74 atoms): from 34 s (12 k-points, 9 steps) to 63 s (12 k-points, 12 steps) on 16 vCPUs (Intel Xeon), summing to 2.6 min.", "r²SCAN+rVV10 single point with band energies, 2 runs (74 atoms, 12 k-points): 36 s (bands at 38 k-points) and 51 s (bands at 83 k-points) on 16 vCPUs (Intel Xeon).", "r²SCAN+rVV10+SOC single point with band energies (74 atoms, 12 k-points, bands at 12 k-points): 35 s on 16 vCPUs (Intel Xeon).", "Together these used 94 vCPU-minutes."]}}